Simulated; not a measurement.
{"formula": "RbLiBaCl4", "space_group": "P2_1/m", "property": "Bader charges", "method": {"name": "r²SCAN+rVV10, with Bader's analysis of the density", "program": "our DFT code", "known_error": "In our tests on over 100 crystals, our DFT code's and VASP's mean charges of an element differed by 0.01 e in the median, and by about 0.3 e at most, in perchlorates, where our DFT code's match a calculation with all the electrons."}, "notes": ["A Bader charge is not an oxidation state: in a salt it's usually smaller, and in an alloy it also counts how the atoms share the space.", "Our own script averages the atoms' charges, and gives any maximum of the density on a bond between two like atoms of a non-metal or metalloid to those atoms.", "The remaining notes are on the crystal's structure and ground state.", "The gap of a halide in r²SCAN+rVV10 is typically 25 to 35% too narrow, by our tests."], "values": {"mean_charges_e": {"Rb": 0.86, "Li": 0.89, "Ba": 1.63, "Cl": -0.84}, "mean_basin_volumes_Å3": {"Rb": 26.4, "Li": 3.4, "Ba": 27.2, "Cl": 33.6}}, "structure": {"cell": {"a": 6.585, "b": 6.846, "c": 9.112, "beta": 111.32}, "sites": [["Rb", "2e", 0.1763, 0.25, 0.0363], ["Li", "2e", 0.764, 0.25, 0.2029], ["Ba", "2e", 0.2878, 0.25, 0.5806], ["Cl", "2e", 0.5693, 0.25, 0.372], ["Cl", "2e", 0.6121, 0.25, 0.9285], ["Cl", "4f", -0.0091, 0.4979, 0.7096]], "relaxed_in": "r²SCAN+rVV10", "starting_structure": "a calculated one from the Alexandria database"}, "ground_state": {"method": "r²SCAN+rVV10", "program": "our DFT code", "energy_above_hull_meV_per_atom": 32, "magnetic_order": "none"}, "run_times": {"this_property": ["Our DFT code, r²SCAN+rVV10 single point with Bader charges (14 atoms, 96 k-points): 13 s on 16 vCPUs (Intel Xeon)."]}}